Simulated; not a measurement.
{"formula": "Bi2OS2", "space_group": "P4/nmm", "property": "refractive index and optical absorption", "method": {"name": "r²SCAN+rVV10 by independent particles, moved to HSE06's gap, without excitons, local fields, phonons or spin–orbit coupling", "program": "dft", "known_error": "In our test on PbTe, whose gap spin–orbit coupling nearly closes, this method falsely made it a solar cell of 28% efficiency."}, "notes": ["Local fields would lower the index and the absorption most for light polarised perpendicular to its layers. In our tests on four layered semiconductors, that index less the one within the layers was 0.2 to 0.6 too high, so a large birefringence may be half the real one, and a small one many times too small or of the wrong sign. If p, d or f levels of Bi form a band edge, spin–orbit coupling mixes them, which can shrink the spread between polarisations.", "The onsets share the error of HSE06's gap. In our tests on 56 compounds of Tl, Pb or Bi, HSE06 without spin–orbit coupling missed the measured gap by 0.5 eV on average, and was usually too wide.", "Coordinates of k are in the reciprocal axes of the conventional cell.", "The remaining notes are on the crystal's structure and ground state.", "The ground state's two gaps alone don't show whether spin–orbit coupling has inverted the bands.", "Without spin–orbit coupling, the gap in r²SCAN+rVV10 of a compound of Pb, Bi or Po can be far wider than the real one, as it is in PbTe and Bi₂Te₃.", "With spin–orbit coupling a gap in r²SCAN+rVV10 is usually too narrow, unless the bands are inverted, so it needn't be nearer the real one than the gap without."], "caution": "Some of these results are doubtful; see the notes after them.", "structure": {"origin_choice": 2, "cell": {"a": 3.948, "c": 13.913}, "sites": [["Bi", "2c", 0.25, 0.25, 0.0898], ["Bi", "2c", 0.25, 0.25, 0.6331], ["O", "2a", 0.75, 0.25, 0], ["S", "2c", 0.25, 0.25, 0.3924], ["S", "2c", 0.25, 0.25, 0.8129]], "relaxed_in": "r²SCAN+rVV10", "starting_structure": "a calculated one from the Materials Project"}, "values": {"refractive_index_at_long_wavelengths": 3.61, "electronic_permittivity": 13.0, "refractive_index_at_589_nm": 4.39, "refractive_index_at_589_nm_by_polarisation": {"across c": 4.8, "along c": 3.51}, "birefringence_at_long_wavelengths": 0.887, "birefringence_at_589_nm": 1.294, "abbe_number": null, "onset_of_direct_absorption_at_1_per_μm_eV": 1.28, "onset_above_band_gap_eV": 0.0, "onset_of_direct_absorption_at_10_per_μm_eV": 1.75, "direct_absorption_at_589_nm_per_μm": 29, "efficiency_of_an_ideal_solar_cell_0.5_μm_thick_by_direct_absorption_percent": 32.7}, "ground_state": {"method": "r²SCAN+rVV10", "program": "dft", "energy_above_hull_meV_per_atom": 0, "magnetic_order": "none"}, "notes_on_the_results": {"notes": ["Spin–orbit coupling takes much of HSE06's gap, so this spectrum, which lacks it, may be far from the real one.", "Every transition is moved up by 0.20 eV, which makes the least direct gap 1.28 eV, as in HSE06. That is also its band gap.", "The transition across r²SCAN+rVV10's least direct gap, at a point near k = (0.47, 0, 0.02), is allowed: its Kane energy 2|p|²/m is 1.9 eV, as a mean over polarisations (2.9 across c and 0.00 along c).", "Some polarisation reaches 1 per μm at 1.28 eV, and at 1.82 eV all of them do, a spread of 0.54 eV. By axis, it is first reached at 1.28 eV across c and 1.82 eV along c.", "Up to 8 eV, the mean ε₂, smoothed, has peaks of 17 at 2.5 eV, 13 at 3.5 eV and 14 at 5.3 eV.", "Light of 589 nm lies above the direct gap, so the index there is the real part of a complex one, which we haven't tested and which can change fast with the wavelength. The mean index doesn't rise from 656 nm to 486, where it is 4.48 and 3.51, so it has no Abbe number.", "Sunlight (AM1.5G) offers 36.3 mA/cm² above the band gap of 1.28 eV, of which a film 500 nm thick on a mirror, with no reflection at its front, absorbs 36.1. With only the radiative loss of a perfect absorber with that gap, a film's efficiency would be 32.7%.", "Spin–orbit coupling, which is left out, narrows the least direct gap by 0.63 eV, and may move the onsets by as much. A solar cell's efficiency could be far from this one."]}, "run_times": {"this_property": ["HSE06 single point with band energies (10 atoms, 98 k-points, bands at 2 k-points): 62 s on 16 vCPUs (Intel Xeon).", "r²SCAN+rVV10 single point with independent-particle optics, 2 runs (10 atoms, 72 k-points): 16 s (1 k-point for the optics, 15 empty bands) and 2.0 min (42 empty bands) on 4 vCPUs (Intel Xeon).", "Together these used 26 vCPU-minutes."]}}